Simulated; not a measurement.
{"formula": "BaPd2Sb2", "space_group": "P4/nmm", "property": "electron–phonon coupling and superconductivity", "method": {"name": "An attempt at harmonic phonons and their coupling to the electrons by linear response in PBEsol, with spin–orbit coupling", "program": "dft", "known_error": "In our tests on 11 heavy superconductors it gave 0.4 to 3.4 times the measured transition temperatures, and typically 0.8 times."}, "notes": ["The second relaxation has no spin–orbit coupling.", "It's in PBEsol since we don't run r²SCAN's linear response with spin–orbit coupling."], "values": {"electron_phonon_coupling_lambda": null, "superconducting_temperature_K": null}, "structure": {"origin_choice": 2, "cell": {"a": 4.771, "c": 10.791}, "sites": [["Ba", "2c", 0.25, 0.25, 0.2442], ["Pd", "2a", 0.75, 0.25, 0], ["Pd", "2c", 0.25, 0.25, 0.6231], ["Sb", "2b", 0.75, 0.25, 0.5], ["Sb", "2c", 0.25, 0.25, 0.8773]], "relaxed_in": "r²SCAN", "starting_structure": "a calculated one from the Materials Project"}, "ground_state": {"method": "r²SCAN", "program": "dft", "energy_above_hull_meV_per_atom": 0, "magnetic_order": "none"}, "notes_on_the_results": {"notes": ["No value is given. In PBEsol it has an imaginary harmonic phonon, of 2.7i meV at Γ. The crystal may distort, or be held by its atoms' own motion, or the functional may be wrong. A mode this small can also come from too few k-points. Over the two modes of that frequency, Pd has 69% of the atoms' mean square displacement and Sb 30%. That displacement is 100% in the plane of a and b. Of the mean square motion between Pd and its nearest neighbours (Sb), 3% is along the bonds and the rest across them. For the linear response, the crystal was first relaxed again in PBEsol, where its volume is 3.5% smaller."]}, "run_times": {"this_property": ["PBEsol single point, 2 runs (10 atoms): 10 s (75 k-points) and 20 s (384 k-points) on 4 vCPUs (AMD EPYC).", "PBEsol relaxation (10 atoms, 192 k-points, 5 steps): 26 s on 4 vCPUs (AMD EPYC).", "PBEsol+SOC DFPT electron–phonon coupling with its ground state, Boltzmann resistivity and Eliashberg equations, stopped early after an imaginary phonon (10 atoms, 64 k-points, 8-point q-mesh): 7.9 min on 60 vCPUs (Intel Xeon).", "Together these used 7.9 vCPU-hours."]}}